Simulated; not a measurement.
{"formula": "In2TeSe2", "space_group": "I4_1md", "property": "point defect", "of": {"defect": "Se on Te's site"}, "method": {"name": "r²SCAN+rVV10 supercell at one k-point, searched from several starting structures in PBEsol, corrected for its size, and set against HSE06's band edges", "program": "VASP 6.6.1, with our DFT code for the band edges and the permittivity, and pydefect 0.10.1 for the correction", "known_error": "This sort of defect wasn't checked systematically, but donors' levels deeper than 0.1 eV were 0.4 eV from measured ones on average, and anion vacancies' 0.6 eV, and localised holes were up to 0.8 eV too deep; formation energies were 0.5 eV off for Schottky and Frenkel pairs, nearly all in halides, and a like calculation of neutral oxygen vacancies was 0.8 eV off."}, "notes": ["Charges from +2 to −2 were calculated, in a supercell of 50 atoms whose images lie 11.4 Å apart. There, at one mean-value k-point, away from Γ, VASP relaxed 16 defect structures with PBEsol, and then, with r²SCAN+rVV10, the best at each charge that the defect held. A relaxation stops, often at its first step in the second functional, once it is predicted to gain under 4 meV more in the first or 8 meV in the second, and that gain is counted. One that runs out of steps may have up to 50 meV left. The size correction (after Kumagai and Oba) uses a static permittivity of 7.5 to 9.4 by axis.", "The remaining notes are on the crystal's structure and ground state.", "The gap in r²SCAN+rVV10 is typically 20 to 30% too narrow, by our tests.", "With spin–orbit coupling a gap in r²SCAN+rVV10 is usually too narrow, so it needn't be nearer the real one than the gap without."], "caution": "Some of these results are doubtful; see the notes after them.", "structure": {"cell": {"a": 7.698, "c": 11.441}, "sites": [["In", "8b", 0, 0.2301, 0], ["Te", "4a", 0, 0, 0.5944], ["Se", "8b", 0, 0.2458, 0.2265]], "relaxed_in": "r²SCAN+rVV10", "starting_structure": "a calculated one, made by putting other elements into a structure from the Materials Project or the Crystallography Open Database and relaxing it with the learned potential PET-OMat"}, "values": {"host_band_gap_eV": 2.2, "stable_charges": [1, 0], "transition_levels": [{"charges": "+1/0", "above_valence_band_eV": 0.06, "below_conduction_band_eV": 2.14, "kind": "hole localised at the defect"}], "formation_energy_with_fermi_level_at_valence_band_top_eV": {"+1": 0.16, "0": 0.22, "-1": 2.81, "-2": 4.66}, "formation_energy_with_fermi_level_in_mid_gap_eV": 0.22, "growth_for_these_energies": {"favours_the_defect": "most", "chemical_potentials_from_elements_at_0_K_eV": {"Se": -0.42, "Te": 0.0}, "in_equilibrium_with": ["the phases into which the crystal would decompose, in its place", "solid In₂Te₃ from our own calculations", "solid In₂Se₃ (structure by analogy)"]}, "unpaired_electrons": {"+1": 1, "0": 0}}, "ground_state": {"method": "r²SCAN+rVV10", "program": "our DFT code", "energy_above_hull_meV_per_atom": 9, "magnetic_order": "none"}, "notes_on_the_results": {"notes": ["Aligned by the mean electrostatic potential, HSE06's valence-band top lies 0.25 eV below r²SCAN+rVV10's, and its conduction-band bottom 0.20 eV above r²SCAN+rVV10's, whose gap is 1.76 eV with the supercell's settings. These values leave out spin–orbit coupling, which narrows the ground state's gap by 0.16 eV. Unless it is said below, a deep level stays put while those edges move, so its depth changes by that edge's shift.", "At the level (+1/0) the hole is localised on a single Te (one with 2 In neighbours). Its energy is taken from the orbital that it empties, in the distorted cell with that orbital filled, since r²SCAN would spread it out, and moves with the valence-band top from r²SCAN to HSE06. No negative state was found to be stable in the gap (though the crossing (0/−2) lies only 0.02 eV inside the conduction band).", "At a charge of 0, it has 2 In at 2.56 Å, where Te had 2 In at 2.74 Å. At a charge of +1 the defect has the localised hole. 61% of its orbital is on one Te. The Te's 2 bonds to In, of 2.75 Å, lengthen by 0.07 Å.", "At a charge of −2 it or the atoms near it can rearrange, but the best such structure that was found misses being stable by 0.03 eV where it comes nearest: it has 2 In at 2.58 Å, where Te had 2 In at 2.74 Å, and lies 1.0 Å off the site, and one Te atom has moved 1.3 Å towards the defect's site.", "These energies put the crystal 9 meV per atom above its competing phases of other formulas, which is within the functional's error, so it is taken as level with them, which narrows the chemical potentials' range or fixes them.", "At a charge of −2 at least one starting structure didn't settle, or rearranged the whole cell, and is left out.", "These further numbers aren't settled. The distortion that traps the hole costs 0.17 eV, so that its light would peak at 1.98 eV.", "The level (+1/0) lies so near the valence-band top that the charge +1 may not be stable. An electron that might trap itself beside it wasn't sought. Only the nearest neighbours are listed, so longer bonds may be left out."]}, "run_times": {"this_property": ["Our DFT code, r²SCAN single point, 2 runs (10 atoms): 5 s (3×3×3 k-mesh) and 22 s (5×5×5 k-mesh) on 4 vCPUs.", "Our DFT code, r²SCAN single point with band energies (10 atoms, 3×3×3 k-mesh, bands at 42 k-points): 10 s on 16 vCPUs (Intel Xeon).", "Our DFT code, r²SCAN single point with band energies, 2 runs (10 atoms): 6 s (3×3×3 k-mesh, bands at 3 k-points) and 13 s (75 k-points, bands at 4 k-points) on 4 vCPUs.", "Our DFT code, HSE06 single point with band energies (10 atoms, 3×3×3 k-mesh, bands at 1 k-point): 40 s on 16 vCPUs (Intel Xeon).", "Our DFT code, r²SCAN DFPT Γ-point phonons, permittivity and Born charges with their ground state (10 atoms, 75 k-points, further k-points of its own for the field's response): 46 s on 16 vCPUs (AMD EPYC).", "pydefect, finite-size charge corrections, 18 runs: 2 to 5 s each on 4 vCPUs, summing to 49 s.", "Its runs, timed or not, include those on the perfect crystal, and any on an element, but not those behind its hull of competing phases."]}}